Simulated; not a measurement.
{"material": "amorphous As₄₄Te₅₆", "family": "chalcogenide glasses", "design": {"Ge": 0, "As": 44, "Sb": 0, "Si": 0, "Ga": 0, "chalcogens": {"Te": 100}}, "nominal_atomic_percent": {"As": 44, "Te": 56.0}, "method": "A learned potential (a NEP fitted to r²SCAN-D3) cooled 16 melts of about 400 atoms from 1400 K at 0.5 K/ps in LAMMPS. The melts were cooled under 0.1 GPa, which was then released. The densities and neighbours are the potential's, at 300 K, over the 16 that stayed amorphous. The mean coordination counts an atom's neighbours, which lie within 1.18 times the sum of the covalent radii. The neighbours are counted in the same way. The rest are means over small cells, which the potential quenched faster. r²SCAN-D3 in the DFT code relaxed the atoms without spin, in a cell whose volume the potential had set, and HSE06 was run on the result. A gap lies between a cell's highest filled and lowest empty levels at Γ. The gap without tail states leaves about four orbitals per hundred atoms out of each band. The formation energy is from the elements' crystals, with no correction. The quench is many orders of magnitude faster than any real melt's, and the glass has no hydrogen or pores, so a deposited film may be denser or lighter. This composition may crystallise or unmix when it is really melted. In tests r²SCAN-D3 lowered the potential's resting cells by 20 to 75 meV/atom, so the potential's structures are approximate.", "check_against_measurements": {"summary": "This method's density was compared with 44 bulk chalcogenide glasses. It was 5% low on average and 12% low at worst, and a change between any two was off by 4.4% (root mean square). Between like glasses of one series it did no better than keeping the volume of an atom constant. The error follows the composition, for a reason that is unchecked. Ge–As–Se glasses with at most 25% Ge and at least 60% Se were 6 to 10% too light and GeS₂ 12%, while selenides with 33 to 40% Ge were within 2%, glasses with Ga within about 3%, and tellurides 0 to 5% too light. The number density is the same quantity over the known mean mass, so it has the same errors. No deposited film was compared, and nor was any gap, formation energy or coordination number.", "properties": {"density": {"bar": "met", "least_change_taken_as_resolved": "13%"}, "number density": {"bar": "met", "least_change_taken_as_resolved": "13%"}}}, "density_g_per_cm3": {"mean": 5.399, "standard_error": 0.006}, "atoms_per_nm3": {"mean": 31.138, "standard_error": 0.037}, "mean_coordination": {"mean": 2.607, "standard_error": 0.007}, "formation_energy_ev_per_atom": {"mean": 0.116, "standard_error": 0.003}, "r2scan_gap_ev": {"mean": 0.43, "standard_error": 0.053}, "r2scan_gap_without_tail_states_ev": {"mean": 0.981, "standard_error": 0.029}, "hse06_gap_ev": {"mean": 0.626, "standard_error": 0.065}, "hse06_gap_without_tail_states_ev": {"mean": 1.301, "standard_error": 0.031}, "each_glass_density_g_per_cm3": [5.396, 5.398, 5.375, 5.388, 5.37, 5.381, 5.417, 5.421, 5.372, 5.414, 5.43, 5.347, 5.405, 5.407, 5.435, 5.431], "neighbours": {"As": {"As": {"number": 1.533, "distance_angstrom": 2.515}, "Te": {"number": 1.525, "distance_angstrom": 2.68}}, "Te": {"As": {"number": 1.198, "distance_angstrom": 2.68}, "Te": {"number": 1.055, "distance_angstrom": 2.923}}}, "small_cells": {"asked": 6, "relaxed": 6, "with_hse06": 6, "whose_relaxation_ended_early": 0, "with_crystalline_order": 0}, "run_times": ["a learned potential's quench at 0.5 K/ps in LAMMPS, 4 melts to a run, 4 runs (400 atoms): 4,071 to 4,102 s each on 4 vCPUs (Intel Xeon).", "a learned potential's quench of 6 small cells in LAMMPS (82 atoms): 219 s on 4 vCPUs (AMD EPYC).", "r²SCAN-D3 relaxation, 6 runs (81 to 82 atoms): 141 to 440 s each on 16 vCPUs (AMD EPYC, Intel Xeon).", "r²SCAN-D3 single point, 6 runs (81 to 82 atoms): 9 to 15 s each on 16 vCPUs (AMD EPYC, Intel Xeon).", "HSE06 single point, 6 runs (81 to 82 atoms): 28 to 60 s each on 16 vCPUs (AMD EPYC, Intel Xeon)."]}